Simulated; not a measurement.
{"formula": "Ca2Cu[B(OH)4]2(OH)4", "space_group": "P-1", "property": "magnetic ground state among collinear orders", "method": {"name": "r²SCAN", "program": "dft", "known_error": "On insulators without a U in our tests, it told rightly whether a magnet has a net moment or is an antiferromagnet in 124 of 135, missed measured ordered moments by 0.4 μB on average, and gave an order to 9 of 22 that really have none. Its competing phases and elements may have used any of our builds. Put on one zero, their energies agreed within 0.13 meV per atom in nine of ten, but about one magnetic run in fifty ended in another state."}, "notes": ["The moments are spins alone, and a site's is that within a sphere whose radius is about 0.4 of its atom's shortest bond.", "A label such as O5 counts that element's sites, in the structure's order."], "caution": "Some of these results are doubtful; see the notes after them.", "structure": {"cell": {"a": 5.615, "b": 7.95, "c": 11.436, "alpha": 83.86, "beta": 88.14, "gamma": 70.13}, "sites": [["Ca", "2i", 0.222, 0.2567, 0.4962], ["Ca", "2i", 0.2338, 0.2588, 0.9956], ["Cu", "2i", 0.0067, 0.5016, 0.7474], ["H", "2i", 0.0454, 0.1294, 0.7734], ["H", "2i", 0.0451, 0.1263, 0.2718], ["H", "2i", 0.2002, 0.669, 0.8672], ["H", "2i", 0.2231, 0.6626, 0.3629], ["H", "2i", 0.1888, 0.8848, 0.0675], ["H", "2i", 0.1936, 0.8864, 0.5664], ["H", "2i", 0.2836, 0.5537, 0.1056], ["H", "2i", 0.305, 0.5498, 0.6014], ["H", "2i", 0.4228, 0.3356, 0.2787], ["H", "2i", 0.4536, 0.4651, 0.7736], ["H", "2i", 0.473, 0.2259, 0.7325], ["H", "2i", 0.4987, 0.9468, 0.768], ["B", "2i", 0.248, 0.9079, 0.8892], ["B", "2i", 0.2556, 0.9069, 0.3877], ["O", "2i", 0.0922, 0.7938, 0.8745], ["O", "2i", 0.0927, 0.094, 0.3549], ["O", "2i", 0.096, 0.0972, 0.856], ["O", "2i", 0.113, 0.7866, 0.3691], ["O", "2i", 0.1356, 0.5202, 0.0976], ["O", "2i", 0.1541, 0.5194, 0.593], ["O", "2i", 0.3259, 0.4276, 0.3286], ["O", "2i", 0.3213, 0.8983, 0.0134], ["O", "2i", 0.3335, 0.4341, 0.8271], ["O", "2i", 0.325, 0.9005, 0.5119], ["O", "2i", 0.4837, 0.8479, 0.8233], ["O", "2i", 0.4984, 0.8612, 0.3246]], "relaxed_in": "r²SCAN", "starting_structure": "a measured one from the Crystallography Open Database"}, "values": {"magnetic_order": "ferromagnetic", "kind_of_order_is_decided_in_this_method": false, "net_moment_μB_per_formula_unit": 1.0, "magnetisation_T": 0.049, "site_moments_μB": {"Cu": 0.66, "O5": 0.04, "O6": 0.04, "O7": 0.04, "O9": 0.04}, "list_of_orders": [{"order": "spins opposed in all of the Cu–Cu pairs at 5.61 Å, all at 5.77 Å and all at 7.95 Å", "energy_meV_per_magnetic_atom": -0.6}, {"order": "spins opposed in all of the Cu–Cu pairs at 5.61 Å, all at 5.77 Å and none at 7.95 Å", "energy_meV_per_magnetic_atom": -0.6}, {"order": "spins opposed in all of the Cu–Cu pairs at 5.61 Å, none at 5.77 Å and none at 7.95 Å", "energy_meV_per_magnetic_atom": -0.6}, {"order": "spins opposed in all of the Cu–Cu pairs at 5.61 Å, none at 5.77 Å and all at 7.95 Å", "energy_meV_per_magnetic_atom": -0.6}, {"order": "parallel spins", "energy_meV_per_magnetic_atom": 0}]}, "ground_state": {"method": "r²SCAN", "program": "dft", "energy_above_hull_meV_per_atom": 0}, "notes_on_the_results": {"notes": ["By their coarse meshes of k-points, the list's energies can be several meV off.", "The lowest orders that were compared lie within 1 meV per magnetic atom of each other, so in this method the crystal would order only below about 10 K, if at all, unless other pairs of spins couple more strongly.", "Another structure of this formula, a measured one (COD 9001028) in space group P-1 too but with its atoms arranged differently, lies 7 meV per atom above the crystal.", "The magnetic order is undecided, since the lowest states are too close to rank with confidence. One of them has opposed spins and no net moment, and the values are for another.", "No state is clearly lower than this one, of those found from 17 collinear starts. The list's distances and energies, per Cu, are from rougher runs with fewer k-points, on the structure relaxed from parallel spins. With the full k-points, and relaxed only where that promised a gain, the best other state lies 0.6 meV per Cu lower. That is so slight that parallel spins are shown by convention. The gap depends on the order: in r²SCAN and on the same k-points, another state, with opposed spins and no net moment, has a gap that is 0.20 eV wider. The list leaves out further states, from −0.3 up.", "Without a U, the gap in r²SCAN of a compound with moments on an open d shell can be several times too narrow."]}}